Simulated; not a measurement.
{"step": "CH3CH(CH2)CH3* → CH3C(CH2)CH3* + H*", "abbreviations": {"CH3CH(CH2)CH3": "isobutyl, C4H9"}, "face": "Ni₂Al₃(10-11)", "about": "Part of a network of reactions for the thermal atomic layer deposition of Ni2Al3 on itself. The slab was cut from the crystal at rev-vdW-DF2's lattice (a = 4.023, c = 4.895 Å), and is 8.5 Å thick, with its lowest 56% of atoms held and Al outermost. In rev-vdW-DF2 it had the lowest surface energy of 27 endings of 9 low-index faces that aren't polar, each in its smallest cell, at chemical potentials midway between those of the film's equilibria with its two neighbouring solids. In rev-vdW-DF2's tests of this slab with Cl, CO and an adatom, a finer k-mesh than the energies' moved an energy of adsorption by up to 0.01 eV (0.9%), a wider cell (where the site was the same) by 0.01 eV (0.9%), and more held layers by 0.04 eV (2.9%), where the percentages are of those energies' mean size.", "method": "Plane-wave PAW DFT in our DFT code. rev-vdW-DF2 made the structures and vibrations, from starts that learned potentials proposed, and r²SCAN+rVV10, optB88-vdW and RPBE are single points on those structures. optB88-vdW is close kin to rev-vdW-DF2, so their agreement shows little, and RPBE has no dispersion, so it binds large fragments too weakly. A star marks what is adsorbed. Each fragment is alone in its cell on a clean face, where a film that grows is crowded and rough. Energies are electronic, with no zero-point energy unless they say so. The slab is Al60Ni30, with its lowest 50 atoms held, in a cell of 1.21 nm² by 27.5 Å, with a dipole correction. Its k-mesh is 2×2 shifted for structures and 3×3 for energies, which are extrapolated from a Gaussian smearing of 0.2 eV. Each energy had a search for lower electronic states. rev-vdW-DF2's also tested for a magnet, and the other methods have spin only where it found one. Wavenumbers are with the slab held still, so by the reduced mass the stretch of a bond to one of its atoms is too low, by up to about half where that atom is much the lighter. Reactants and products are each at their lowest found, and apart, from runs that aren't among those timed here. Atoms count as bonded within 1.22 times the sum of their covalent radii plus 0.1 Å, and hollows of different stacking aren't told apart.", "search": "The learned potential PET-MAD began 18 scans and 40 guesses with the bonds half made, and refined the lowest, which it also tried at 24 other places. Another learned potential climbed from 32 copies of the lowest tops. DFT tried 2 of the lowest paths, and a lower one may exist. Moves between sites and conformers are taken to be faster than the step. One calculator jumped between all these structures, which is the likely cause of any warning on its trajectory's energy.", "known_errors": ["Against 15 barriers of small molecules on Ru, Rh, Ir and NiAl, derived from measurements (three are those of functionals that match molecular beams, one of them RPBE), the mean absolute error was 0.41 eV (46% of the mean size) in rev-vdW-DF2, 0.50 (55%) in r²SCAN+rVV10, 0.35 (39%) in optB88-vdW and 0.16 (18%) in RPBE. On average rev-vdW-DF2 put the 7 from the gas 0.56 eV (77%) too low, the 5 splittings on the surface 0.29 eV (31%) too low and the 3 recombinations 0.28 eV (22%) too high. In rev-vdW-DF2, 29 differences between them of over 0.2 eV (0.87 on average) were 58% off, and 86% had the right sign. So rev-vdW-DF2 missed our pass mark (0.2 eV and 25%, with differences under 50% off and 85% right in sign). RPBE met it. Trends between faces are barely tested. No measured case had a halogen, a precursor or a large ligand, or was on Mo or a silicide.", "A random 162 steps were searched again on PET-MAD alone, about three times as hard and from another seed. In rev-vdW-DF2 its top was over 0.1 eV lower (about 14% of a typical barrier) in 24, and that much higher in 11. Only 10 of the lower ones were converged saddles that lead to the products, and those were at most 0.5 eV lower.", "As a test of the program alone, VASP made r²SCAN+rVV10 single points on the same structures for 1099 steps of smaller fragments without spin. Its barriers differed from our DFT code's by a mean 0.004 eV (0.6% of their mean size), and by at most 0.03."], "outcome": "The top is a saddle that was converged on DFT's forces, with a negative curvature along its mode. DFT relaxations from its two sides gave the structures before and after it. Those could stop at 0.05 eV/Å, so either may be a shelf and no true minimum.", "top_above_the_reactants_eV": {"rev-vdW-DF2": 0.89, "r²SCAN+rVV10": 0.95, "optB88-vdW": 0.88, "RPBE": 0.94, "range": "0.07 eV, 8% of their mean size (0.07 eV without RPBE)"}, "reaction_energy_eV": {"rev-vdW-DF2": -0.17, "r²SCAN+rVV10": -0.14, "optB88-vdW": -0.22, "RPBE": -0.02, "range": "0.20 eV, 145% of their mean size (0.08 eV without RPBE)", "signs": "too near zero to tell"}, "rates": {"about": "By transition-state theory, at kT/h over the highest in free energy of the top and the two sides, with no tunnelling, diffusion or count of equivalent paths. Where two fragments meet, a constant is per site, and is to be multiplied by both coverages. The adsorbate's atoms vibrate harmonically on a rigid slab, with imaginary modes and those under 50 cm⁻¹ raised to that, which understates the entropy of what is loosely bound.", "°C": [200, 300, 400], "forward": {"rev-vdW-DF2_zero_point_change_to_the_top_eV": -0.14, "rev-vdW-DF2_prefactor_over_the_top_at_300_°C_per_s": "5.5e+12", "log10_rate_constant_per_s": {"rev-vdW-DF2": [4.6, 6.1, 7.2], "r²SCAN+rVV10": [4.0, 5.6, 6.7], "optB88-vdW": [4.8, 6.2, 7.3], "RPBE": [4.1, 5.7, 6.8], "range": [0.8, 0.6, 0.6], "range_without_RPBE": [0.8, 0.6, 0.6]}}, "backward": {"rev-vdW-DF2_zero_point_change_to_the_top_eV": 0.01, "rev-vdW-DF2_prefactor_over_the_top_at_300_°C_per_s": "3.0e+13", "log10_rate_constant_per_s": {"rev-vdW-DF2": [1.9, 4.0, 5.5], "r²SCAN+rVV10": [1.7, 3.8, 5.3], "optB88-vdW": [1.6, 3.7, 5.2], "RPBE": [3.1, 5.0, 6.3], "range": [1.5, 1.3, 1.1], "range_without_RPBE": [0.3, 0.3, 0.3]}}}, "in_rev-vdW-DF2": {"apart": {"CH3CH(CH2)CH3*": "C to 1 Al", "CH3C(CH2)CH3*": "C to 1 Al (×2)", "H*": "H to 1 Al"}, "along_the_path": {"before": {"eV_against_the_top_on_the_structures_mesh": -0.89, "parting_C4–H5_Å": 1.14, "bonded": "C to 1 Al"}, "top": {"eV_against_the_top_on_the_structures_mesh": 0.0, "parting_C4–H5_Å": 2.06, "bonded": "C to 1 Al; H to 1 Al"}, "after": {"eV_against_the_top_on_the_structures_mesh": -0.06, "parting_C4–H5_Å": 2.8, "bonded": "H to 1 Al"}}, "at_the_top": {"bonds_to_the_slab_Å": {"C1–Al(s)": [2.25], "H5–Al(s)": [1.63]}, "own_bonds_Å": {"C1–C4": 1.39, "C4–C6": 1.5, "C4–C10": 1.5}, "bader_charge_e": -0.86, "bader_charges_e": {"C1": -0.41, "C4": 0.02, "C6": 0.03, "C10": 0.03}, "work_function_eV": {"clean": 3.87, "with_it": 3.35}, "largest_move_of_a_slab_atom_Å": 0.34, "wavenumbers_cm-1": "175i 45 84 101 138 154 196 204 333 392 410 509 578 716 794 813 896 962 1009 1014 1037 1276 1327 1341 1353 1408 1412 1422 1440 1486 1698 2903 2906 2961 2966 2977 3023 3025 3064", "structure_Å": "C1 0.00 0.00 2.45; H2 -0.45 -1.00 2.52; H3 -0.71 0.83 2.45; C4 1.22 0.19 3.10; H5 2.75 0.43 1.73; C6 1.98 -0.99 3.61; H7 1.56 -1.27 4.60; H8 1.86 -1.86 2.95; H9 3.05 -0.77 3.74; C10 1.58 1.55 3.61; H11 1.12 1.68 4.61; H12 1.20 2.35 2.96; H13 2.67 1.67 3.73; Al(s) 0.12 -0.18 0.20; Al(s) 3.00 0.63 0.14"}}, "run_times": ["a search for a fragment's poses with the learned potential PET-MAD (103 atoms): 861 s on 16 vCPUs (Intel Xeon).", "a search for a step's saddles with the learned potential PET-MAD (103 atoms): 1,546 s on 16 vCPUs (Intel Xeon).", "rev-vdW-DF2 search for a saddle and its ends in our DFT code, with the learned potential PET-MAD choosing the steps (103 atoms): 593 s on 16 vCPUs (Intel Xeon).", "rev-vdW-DF2 relaxation of a slab in our DFT code (90 atoms): 31 s on 16 vCPUs (AMD EPYC).", "rev-vdW-DF2 single point on a slab in our DFT code, with a search for lower electronic states, 3 runs (90 to 103 atoms): 22 to 587 s each on 16 vCPUs (AMD EPYC, Intel Xeon).", "r²SCAN+rVV10 single point on a slab in our DFT code, with a search for lower electronic states, 2 runs (90 to 103 atoms): 132 to 209 s each on 16 vCPUs (AMD EPYC, Intel Xeon).", "optB88-vdW single point on a slab in our DFT code, with a search for lower electronic states, 2 runs (90 to 103 atoms): 68 to 123 s each on 16 vCPUs (Intel Xeon).", "RPBE single point on a slab in our DFT code, with a search for lower electronic states, 2 runs (90 to 103 atoms): 69 to 205 s each on 16 vCPUs (Intel Xeon).", "searches for saddles and their ends with a learned potential, and not DFT (103 atoms): 12 s on one shared H100.", "rev-vdW-DF2 force constants of an adsorbate by finite differences in our DFT code, 3 runs (103 atoms): 377 to 683 s each on 16 vCPUs (AMD EPYC)."]}